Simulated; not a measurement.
{"formula": "NiRh2Pt5", "space_group": "Fmmm", "property": "relaxed structure and formation energy", "method": {"name": "r²SCAN", "program": "dft", "known_error": "On magnetic metals in our tests, it missed measured formation enthalpies by 0.08 eV per atom and volumes by 2% on average. Its competing phases and elements may have used any of our builds. Put on one zero, their energies agreed within 0.13 meV per atom in nine of ten, but about one magnetic run in fifty ended in another state."}, "notes": ["A learned potential took the relaxation's first steps, and DFT finished it. No distortion of lower symmetry was looked for, except any that an order of spins or orbitals brings, so the crystal may be unstable against one.", "The values with spin–orbit coupling rest on a further run, with no atom moved and the spins started along c. All the others leave it out.", "The hull is built from a list of measured and predicted phases of these elements, in the same method. Most of those were relaxed by a learned potential and then loosely by DFT, which in a few left the potential's cell as it was.", "In our tests the cohesive energies of 22 transition metals missed by 0.4 eV per atom on average, and a compound carries its elements' errors in proportion.", "The states at the Fermi level are averaged over about 0.1 eV.", "A label such as Pt1 counts that element's sites, in the structure's order.", "The formation energy is relative to ferromagnetic fcc Ni, fcc Rh and fcc Pt.", "Our list of phases has no other structure of this formula, so none was compared.", "The magnetic orders were compared without spin–orbit coupling, which is strong on Rh, and can change which is lowest.", "r²SCAN can give a metal moments that are too large, or that the real one lacks, and can choose the wrong order."], "structure": {"cell": {"a": 5.457, "b": 7.785, "c": 10.944}, "sites": [["Ni", "4a", 0, 0, 0], ["Rh", "8i", 0, 0, 0.2494], ["Pt", "4b", 0, 0, 0.5], ["Pt", "16j", 0.25, 0.25, 0.1248]], "relaxed_in": "r²SCAN", "before_relaxation": {"source": "a calculated one from the Alexandria database", "space_group": "Fmmm", "cell": {"a": 5.516, "b": 7.794, "c": 11.065}, "sites": [["Ni", "4a", 0, 0, 0], ["Rh", "8i", 0, 0, 0.2488], ["Pt", "4b", 0, 0, 0.5], ["Pt", "16j", 0.25, 0.25, 0.1249]]}}, "values": {"formation_energy_eV_per_atom": -0.05, "energy_above_hull_meV_per_atom": 16, "cohesive_energy_eV_per_atom": 5.54, "band_gap_eV": 0.0, "states_at_fermi_level_per_eV_per_atom": 1.05, "unenhanced_sommerfeld_coefficient_mJ_per_K2_per_mol_of_atoms": 2.46, "density_g_per_cm3": 17.71, "volume_Å3_per_atom": 14.53, "magnetic_order": "ferromagnetic", "kind_of_order_is_decided_in_this_method": true, "net_moment_μB_per_formula_unit": 5.08, "formation_energy_with_spin_orbit_eV_per_atom": -0.046, "band_gap_with_spin_orbit_eV": 0.0, "states_at_fermi_level_with_spin_orbit_per_eV_per_atom": 1.14, "dimensions_of_bonding": 3, "is_polar": false, "nearest_neighbours_Å": {"Ni–Pt": 2.73, "Pt–Pt": 2.73, "Rh–Rh": 2.73}, "neighbours": {"Ni": "10 Pt (2 at 2.73 and 8 at 2.74 Å) and 2 Rh at 2.73 Å [cuboctahedron]", "Rh": "2 Rh at 2.73 Å, 1 Ni at 2.73 Å and 9 Pt (5 at 2.74 and 4 at 2.75 Å) [cuboctahedron]", "Pt1": "2 Ni at 2.73 Å, 8 Pt at 2.74 Å and 2 Rh at 2.74 Å [cuboctahedron]", "Pt2": "6 Pt (3 at 2.73 and 3 at 2.74 Å), 4 Rh (2 at 2.74 and 2 at 2.75 Å) and 2 Ni at 2.74 Å [cuboctahedron]"}, "lowest_mixture_of_other_formulas": [{"formula": "RhPt", "space_group": "I4_1/amd", "share_of_atoms": 0.5, "formation_energy_eV_per_atom": -0.029, "structure_is_from": "Alexandria"}, {"formula": "Ni2Pt7", "space_group": "P-31m", "share_of_atoms": 0.375, "formation_energy_eV_per_atom": -0.093, "structure_is_from": "Alexandria"}, {"formula": "NiPt2", "space_group": "I4/mmm", "share_of_atoms": 0.125, "formation_energy_eV_per_atom": -0.125, "structure_is_from": "Alexandria"}], "energy_above_that_mixture_meV_per_atom": 16}, "run_times": {"relaxation_and_ground_state": ["The learned potential PET-OMat, first guess at the structure, which DFT may not use (8 atoms): 7 s on 4 vCPUs (Intel Xeon).", "r²SCAN single point, 8 runs (8 atoms): from 18 s (384 k-points, light settings) to 53 s (384 k-points, spin-polarised, light settings) on 4 vCPUs (AMD EPYC), summing to 4.4 min.", "r²SCAN single point, 22 runs (spin-polarised): from 12 s to 41 s (both of those: 16 atoms, 192 k-points, light settings) on 16 vCPUs, summing to 9.5 min.", "r²SCAN relaxation, 4 runs (spin-polarised): from 14 s (8 atoms, 384 k-points, 5 steps) to 85 s (16 atoms, 192 k-points, 5 steps) on 16 vCPUs (AMD EPYC), summing to 2.9 min.", "r²SCAN single point (8 atoms, 384 k-points, spin-polarised, light settings): 78 s on 4 vCPUs (AMD EPYC).", "r²SCAN single point with band energies (8 atoms, 972 k-points, bands at 304 k-points, spin-polarised): 30 s on 16 vCPUs (AMD EPYC).", "r²SCAN single point with density of states (8 atoms, 189 k-points, 1,512-point k-mesh for the density of states, spin-polarised): 17 s on 16 vCPUs (AMD EPYC).", "r²SCAN+SOC single point with density of states (8 atoms, 189 k-points, 1,512-point k-mesh for the density of states): 48 s on 16 vCPUs (AMD EPYC).", "Together these used 4.1 vCPU-hours."]}}